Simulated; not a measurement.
{"material": "amorphous Hf₆₅Mg₃₅ oxide", "family": "amorphous high-κ oxides", "design": {"base": "Hf", "second": "Mg", "second_percent": 35, "third": null, "third_percent": 0, "fourth": null, "fourth_percent": 0, "nitrogen": 0}, "nominal_atomic_percent": {"Hf": 24.53, "Mg": 13.21, "O": 62.26}, "method": "One cell of this glass, which learned potentials quenched from the melt and DFT then relaxed. One cell's values scatter about the glass's. Springs kept the hot anions from pairing. So fast a quench leaves more disorder than a real glass has, and the composition may really crystallise or unmix. VASP then calculated the cells in r²SCAN+rVV10 at one k-point, without spin. A cell counts as relaxed if no force is over 0.15 eV/Å. A learned potential proposes how the ions follow a strain or a field, and directions in which it slides are pinned. That can leave one cell's modulus a fifth too high. The moduli are Voigt's averages, an upper bound. Neighbours are counted within 1.32 times the cation's usual distance to its three nearest anions, and their means are over the cations. The mean bond length averages each kind of bond's median. The formation energy is from the elements' crystals and molecules, whose runs had their own cutoff and k-meshes, with no correction. The electrons' responses are plain r²SCAN's. The spectrum is of independent electrons on a finer mesh, with the empty bands raised by HSE06's shift. Tauc's line is fitted where α is 30,000 to 200,000 per cm, and no gap is given where it ends well below the cells' lowest transitions. The index is at 633 nm, from ε∞ in a finite field, with that spectrum's dispersion.", "check_against_measurements": {"summary": "Against measurements on dense films and bulk glasses of oxides and oxynitrides, this method's mean error, and its root-mean-square error in a change, were: density 1% low and 5% (45 cases); Young's modulus 18% low and 21% (29 cases); index 1% high and 3% (34 cases); dielectric constant κ 3% low and 37% (76 cases); Tauc gap 13% low and 23% (31 cases, and 1 with no value). Over amorphous materials of all sorts, they were 1% high and 2% for 50 bond lengths, and 1% high and 13% for 53 coordination numbers. No formation energy or thermal conductivity was compared.", "properties": {"density": {"bar": "met", "least_change_taken_as_resolved": "12%"}, "Young's modulus": {"bar": "missed, with an error in a change of 21% (23% among films), against a bar of 11% and 64% for predicting no change", "least_change_taken_as_resolved": "26%"}, "refractive index": {"bar": "missed, with an error in a change of 4.1% among films, against a bar of 3.5% and 19% for predicting no change", "least_change_taken_as_resolved": "7%"}, "dielectric constant κ": {"bar": "missed, with an error in a change of 37% (45% among films), against a bar of 15% and 90% for predicting no change", "least_change_taken_as_resolved": "57%"}, "Tauc gap": {"bar": "missed, with an error in a change of 23%, against a bar of 9% and 39% for predicting no change", "least_change_taken_as_resolved": "26%"}, "mean bond length": {"bar": "missed, with an error in a change of 2.7% among films, against a bar of 2% and 22% for predicting no change", "least_change_taken_as_resolved": "4%"}, "mean coordination number": {"bar": "missed, with an error in a change of 13% (15% among films), against a bar of 10% and 69% for predicting no change", "least_change_taken_as_resolved": "17%"}}}, "atoms_in_the_cell": {"Hf": 24, "Mg": 13, "O": 61}, "density_g_per_cm3": 8.22, "youngs_modulus_gpa": 177.614, "mean_coordination": 5.946, "mean_bond_length_angstrom": 2.094, "formation_energy_ev_per_atom": -3.523, "bulk_modulus_gpa": 158.809, "shear_modulus_gpa": 67.606, "failures": [], "structure_from_the_learned_potential": {"cubic_cell_side_angstrom": 10.432, "positions_angstrom": {"Hf": [[4.93, 1.63, 1.593], [8.588, 3.467, 6.452], [4.869, 6.451, 3.785], [6.159, 9.617, 3.681], [6.833, 0.956, 6.981], [7.367, 3.116, 3.378], [0.035, 5.904, 4.787], [10.046, 4.773, 1.337], [1.344, 3.209, 7.515], [8.249, 3.266, 9.743], [2.689, 3.736, 3.428], [7.501, 9.874, 10.036], [3.902, 8.981, 1.09], [1.7, 9.049, 7.967], [9.735, 8.663, 2.852], [3.066, 5.987, 6.646], [4.948, 3.577, 5.683], [10.354, 0.99, 4.739], [7.289, 6.413, 8.467], [3.963, 0.882, 8.709], [2.609, 6.468, 9.828], [5.218, 5.156, 0.943], [2.982, 1.092, 5.403], [8.764, 8.778, 6.342]], "Mg": [[5.029, 8.293, 8.931], [0.052, 6.116, 8.126], [2.688, 8.699, 4.253], [7.421, 6.011, 5.099], [1.8, 6.504, 2.252], [9.445, 1.542, 1.579], [1.678, 1.305, 2.025], [7.697, 7.382, 1.314], [5.172, 8.594, 6.104], [5.147, 3.679, 8.78], [2.229, 3.507, 0.103], [9.996, 0.754, 7.931], [0.489, 9.041, 0.164]], "O": [[0.845, 10.318, 9.192], [10.407, 4.422, 6.364], [7.217, 2.699, 8.093], [4.431, 7.159, 0.087], [5.013, 2.049, 10.044], [3.344, 0.316, 1.838], [6.228, 6.36, 2.127], [3.145, 2.831, 1.701], [1.167, 6.644, 6.258], [1.464, 2.2, 3.853], [5.772, 10.222, 8.403], [8.669, 4.454, 4.489], [5.805, 3.481, 1.943], [3.705, 7.447, 5.365], [0.213, 10.333, 2.045], [6.829, 2.609, 5.434], [7.699, 8.81, 2.733], [8.98, 7.195, 4.999], [3.468, 9.56, 9.577], [9.021, 1.907, 3.479], [4.148, 2.41, 4.163], [7.564, 5.097, 6.925], [1.421, 5.352, 0.616], [3.304, 7.451, 8.043], [9.008, 8.942, 0.564], [0.939, 4.907, 3.215], [6.96, 9.826, 5.662], [3.572, 5.064, 4.784], [8.917, 7.276, 7.742], [0.486, 2.808, 1.04], [4.401, 8.368, 2.952], [6.923, 7.838, 9.928], [6.038, 4.786, 4.355], [6.593, 4.763, 9.761], [4.456, 10.122, 4.884], [8.876, 1.383, 6.243], [3.801, 4.697, 9.985], [9.783, 2.826, 8.351], [6.037, 7.484, 7.458], [0.997, 7.602, 3.66], [9.459, 6.617, 2.043], [9.309, 5.07, 9.818], [0.941, 7.564, 9.178], [1.704, 10.282, 4.548], [2.088, 8.005, 1.02], [2.795, 3.223, 6.145], [4.884, 1.898, 7.059], [6.381, 1.152, 3.019], [2.482, 2.333, 8.937], [1.843, 5.115, 8.273], [8.375, 3.595, 1.493], [5.744, 10.051, 0.883], [3.612, 5.536, 2.318], [3.067, 10.328, 7.113], [4.693, 4.826, 7.243], [8.247, 10.132, 8.097], [6.245, 7.605, 4.682], [9.422, 9.671, 4.535], [0.969, 1.504, 6.474], [8.228, 1.329, 0.037], [0.124, 9.389, 6.819]]}}, "structure_relaxed_by_dft": {"cubic_cell_side_angstrom": 10.405, "positions_angstrom": {"Hf": [[4.913, 1.629, 1.599], [8.572, 3.458, 6.425], [4.859, 6.43, 3.77], [6.141, 9.588, 3.655], [6.82, 0.956, 6.975], [7.333, 3.111, 3.371], [0.027, 5.896, 4.77], [10.009, 4.758, 1.346], [1.337, 3.197, 7.495], [8.234, 3.251, 9.718], [2.689, 3.73, 3.414], [7.474, 9.847, 10.013], [3.886, 8.956, 1.081], [1.69, 9.0, 7.894], [9.713, 8.648, 2.842], [3.05, 5.963, 6.621], [4.944, 3.565, 5.678], [10.324, 0.972, 4.729], [7.277, 6.387, 8.452], [3.938, 0.872, 8.685], [2.605, 6.449, 9.797], [5.204, 5.146, 0.928], [2.968, 1.09, 5.368], [8.706, 8.757, 6.33]], "Mg": [[5.028, 8.265, 8.907], [0.051, 6.099, 8.095], [2.695, 8.68, 4.216], [7.402, 5.991, 5.087], [1.786, 6.481, 2.24], [9.403, 1.542, 1.594], [1.669, 1.311, 2.012], [7.683, 7.353, 1.316], [5.15, 8.572, 6.081], [5.121, 3.66, 8.76], [2.207, 3.504, 0.099], [9.985, 0.744, 7.897], [0.491, 9.008, 0.133]], "O": [[0.869, 10.286, 9.138], [10.398, 4.415, 6.335], [7.198, 2.696, 8.072], [4.431, 7.135, 0.095], [5.003, 2.037, 10.022], [3.332, 0.311, 1.856], [6.219, 6.333, 2.126], [3.127, 2.823, 1.684], [1.154, 6.659, 6.258], [1.479, 2.178, 3.854], [5.765, 10.199, 8.415], [8.655, 4.455, 4.477], [5.773, 3.477, 1.947], [3.691, 7.427, 5.344], [0.206, 10.334, 2.07], [6.818, 2.597, 5.425], [7.676, 8.765, 2.726], [8.951, 7.176, 5.002], [3.46, 9.52, 9.548], [9.005, 1.924, 3.49], [4.154, 2.411, 4.142], [7.542, 5.079, 6.907], [1.402, 5.34, 0.605], [3.316, 7.427, 8.012], [8.996, 8.919, 0.578], [0.935, 4.88, 3.206], [6.92, 9.816, 5.644], [3.568, 5.046, 4.773], [8.896, 7.259, 7.729], [0.467, 2.802, 1.029], [4.4, 8.335, 2.935], [6.908, 7.816, 9.91], [6.031, 4.765, 4.342], [6.569, 4.745, 9.736], [4.429, 10.091, 4.847], [8.853, 1.375, 6.242], [3.78, 4.679, 9.952], [9.768, 2.82, 8.325], [6.055, 7.488, 7.428], [0.995, 7.576, 3.652], [9.439, 6.592, 2.068], [9.268, 5.073, 9.789], [0.946, 7.542, 9.136], [1.684, 10.232, 4.545], [2.073, 7.984, 1.016], [2.801, 3.216, 6.132], [4.869, 1.893, 7.052], [6.384, 1.158, 3.011], [2.476, 2.325, 8.917], [1.839, 5.098, 8.246], [8.337, 3.582, 1.491], [5.731, 10.022, 0.905], [3.595, 5.519, 2.309], [3.068, 10.292, 7.081], [4.685, 4.827, 7.229], [8.226, 10.106, 8.082], [6.232, 7.585, 4.672], [9.36, 9.646, 4.52], [0.976, 1.5, 6.45], [8.199, 1.319, 0.045], [0.099, 9.381, 6.783]]}}, "run_times": ["melt and quench on the learned potential PET-MAD-S 1.6 (with VASP's single points, to correct its pressure), 6 runs (98 to 101 atoms): 6,382 to 13,821 s each on 4 vCPUs (AMD EPYC).", "r²SCAN+rVV10 relaxation in VASP, 6 runs (98 to 101 atoms): 310 to 596 s each on 16 vCPUs (AMD EPYC).", "r²SCAN response to a field in VASP, 4 runs (98 to 101 atoms): 1,169 to 1,571 s each on 16 vCPUs (AMD EPYC).", "r²SCAN+rVV10 force constants in VASP, 4 runs (98 to 101 atoms): 582 to 881 s each on 16 vCPUs (AMD EPYC).", "r²SCAN+rVV10 elastic constants in VASP, 6 runs (98 to 101 atoms): 751 to 1,310 s each on 16 vCPUs (AMD EPYC).", "HSE06 levels in VASP, 4 runs (98 to 101 atoms): 106 to 238 s each on 16 vCPUs (AMD EPYC, Intel Xeon).", "r²SCAN optical spectrum in VASP, 4 runs (98 to 101 atoms): 495 to 760 s each on 16 vCPUs (AMD EPYC, Intel Xeon)."]}